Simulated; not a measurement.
{"series": "The ions of MoOₙH, in the gas", "what_changes": "the number of O ligands, n", "about": "These values are gathered from the members' own records, and the series may have further members that aren't given here. A pair of members is compared in the methods that have both. The methods disagree on it if two put it in opposite orders, each by more than any stated margin, and it's otherwise too close to tell if one is within that margin. Signs are counted likewise. A percentage is null where the mean size is within the margin. Agreement between methods doesn't show that they're right.", "quantities": [{"quantity": "the vertical ionisation energy, in eV", "methods_and_checks": ["Single points in PySCF, in a triple-zeta basis with diffuse functions (quadruple zeta for CCSD(T)), on ωB97X-D3(BJ) structures, with a shared spin–orbit shift and, unless the value is vertical, zero-point energy. A member may never have been made. The check that follows covers only the members that are marked as within it. On 24 measured vertical ionisation energies of transition metals' compounds (d⁰ and d¹⁰ halides and oxides, metallocenes and two carbonyls), ωB97M-V is off by a mean of 0.22 eV (2.3%), which passes the limit of 5% that was set beforehand, as do its trends."], "members": [{"member": "MoH", "ωB97M-V": 7.49, "PBE0-D3(BJ)": 7.72, "r²SCAN-D4": 7.92, "B2GP-PLYP-D3(BJ)": 7.57, "CCSD(T)": 7.65}, {"member": "Mo(O)H", "ωB97M-V": 8.03, "PBE0-D3(BJ)": 8.14, "r²SCAN-D4": 8.19, "B2GP-PLYP-D3(BJ)": 7.98, "CCSD(T)": 7.98}, {"member": "MoO2H", "ωB97M-V": 9.33, "PBE0-D3(BJ)": 9.33, "r²SCAN-D4": 9.22, "B2GP-PLYP-D3(BJ)": 8.88, "CCSD(T)": 9.04}], "agreement": {"margin": 0.05, "all methods": {"on_each_member's_sign": {"agree": 3, "disagree": 0}, "on_each_pair's_order": {"agree": 3, "disagree": 0}}, "PBE0-D3(BJ) against ωB97M-V": {"on_each_member's_sign": {"agree": 3, "disagree": 0}, "on_each_pair's_order": {"agree": 3, "disagree": 0}, "mean_difference": 0.113, "mean_absolute_difference_as_percent_of_the_mean_size": 1.4, "mean_absolute_difference_in_changes_between_members_as_percent_of_their_mean_size": 12.5}, "r²SCAN-D4 against ωB97M-V": {"on_each_member's_sign": {"agree": 3, "disagree": 0}, "on_each_pair's_order": {"agree": 3, "disagree": 0}, "mean_difference": 0.16, "mean_absolute_difference_as_percent_of_the_mean_size": 2.8, "mean_absolute_difference_in_changes_between_members_as_percent_of_their_mean_size": 29.3}, "B2GP-PLYP-D3(BJ) against ωB97M-V": {"on_each_member's_sign": {"agree": 3, "disagree": 0}, "on_each_pair's_order": {"agree": 3, "disagree": 0}, "mean_difference": -0.14, "mean_absolute_difference_as_percent_of_the_mean_size": 2.3, "mean_absolute_difference_in_changes_between_members_as_percent_of_their_mean_size": 28.8}, "CCSD(T) against ωB97M-V": {"on_each_member's_sign": {"agree": 3, "disagree": 0}, "on_each_pair's_order": {"agree": 3, "disagree": 0}, "mean_difference": -0.06, "mean_absolute_difference_as_percent_of_the_mean_size": 2.0, "mean_absolute_difference_in_changes_between_members_as_percent_of_their_mean_size": 24.5}}}, {"quantity": "the adiabatic ionisation energy, in eV", "methods_and_checks": ["Single points in PySCF, in a triple-zeta basis with diffuse functions (quadruple zeta for CCSD(T)), on ωB97X-D3(BJ) structures, with a shared spin–orbit shift and, unless the value is vertical, zero-point energy. A member may never have been made. Each ion has the lowest form that any start reached. Other isomers weren't searched for, and may lie lower. The check that follows covers only the members that are marked as within it. On 23 measured adiabatic ionisation energies of transition metals' compounds (small oxides, carbonyls, Cp compounds and three monofluorides), ωB97M-V is off by a mean of 0.22 eV (2.9%), which passes the limit of 5% that was set beforehand, as do its trends."], "members": [{"member": "MoH", "ωB97M-V": 7.48, "PBE0-D3(BJ)": 7.71, "r²SCAN-D4": 7.92, "B2GP-PLYP-D3(BJ)": 7.56, "CCSD(T)": 7.65}, {"member": "Mo(O)H", "ωB97M-V": 7.86, "PBE0-D3(BJ)": 7.96, "r²SCAN-D4": 8.02, "B2GP-PLYP-D3(BJ)": 7.78, "CCSD(T)": 7.83}, {"member": "MoO2H", "note": "MoO2H⁺ has 1 stretched or broken Mo–H bond (2.69 Å) and 1 new O–H contact at a bonding distance (0.97 Å). So this value isn't comparable with an intact ion's. ωB97M-V is 0.37 eV from CCSD(T) for this value, so the main value is unsure.", "ωB97M-V": 7.8, "PBE0-D3(BJ)": 7.92, "r²SCAN-D4": 8.32, "B2GP-PLYP-D3(BJ)": 8.22, "CCSD(T)": 8.17}], "agreement": {"margin": 0.05, "all methods": {"on_each_member's_sign": {"agree": 3, "disagree": 0}, "on_each_pair's_order": {"agree": 2, "disagree": 1}}, "PBE0-D3(BJ) against ωB97M-V": {"on_each_member's_sign": {"agree": 3, "disagree": 0}, "on_each_pair's_order": {"agree": 2, "disagree": 0, "too_close_to_tell": 1}, "mean_difference": 0.15, "mean_absolute_difference_as_percent_of_the_mean_size": 1.9, "mean_absolute_difference_in_changes_between_members_as_percent_of_their_mean_size": 34.2}, "r²SCAN-D4 against ωB97M-V": {"on_each_member's_sign": {"agree": 3, "disagree": 0}, "on_each_pair's_order": {"agree": 2, "disagree": 1}, "mean_difference": 0.373, "mean_absolute_difference_as_percent_of_the_mean_size": 4.8, "mean_absolute_difference_in_changes_between_members_as_percent_of_their_mean_size": 94.7}, "B2GP-PLYP-D3(BJ) against ωB97M-V": {"on_each_member's_sign": {"agree": 3, "disagree": 0}, "on_each_pair's_order": {"agree": 2, "disagree": 1}, "mean_difference": 0.14, "mean_absolute_difference_as_percent_of_the_mean_size": 2.5, "mean_absolute_difference_in_changes_between_members_as_percent_of_their_mean_size": 131.6}, "CCSD(T) against ωB97M-V": {"on_each_member's_sign": {"agree": 3, "disagree": 0}, "on_each_pair's_order": {"agree": 2, "disagree": 1}, "mean_difference": 0.17, "mean_absolute_difference_as_percent_of_the_mean_size": 2.5, "mean_absolute_difference_in_changes_between_members_as_percent_of_their_mean_size": 105.3}}}, {"quantity": "the adiabatic electron affinity, in eV", "methods_and_checks": ["Single points in PySCF, in a triple-zeta basis with diffuse functions (quadruple zeta for CCSD(T)), on ωB97X-D3(BJ) structures, with a shared spin–orbit shift and, unless the value is vertical, zero-point energy. A member may never have been made. Each ion has the lowest form that any start reached. Other isomers weren't searched for, and may lie lower. The check that follows covers only the members that are marked as within it. On 36 measured adiabatic electron affinities of transition metals' compounds (mostly oxides and carbonyls, with only two halides), ωB97M-V is off by a mean of 0.20 eV (9.8%), which passes the limit of 12% that was set beforehand, as do its trends."], "members": [{"member": "MoH", "note": "The methods disagree on the spin of MoH⁻: the septet is lower in PBE0-D3(BJ) and r²SCAN-D4, by up to 0.05 eV. The relaxed MoH⁻ is taken as the quintet in every method. In the reference determinant of CCSD(T), MoH⁻ is a mixture of spins (⟨S²⟩ is 6.57, against 6.00 for a pure quintet), which makes CCSD(T) and B2GP-PLYP-D3(BJ) less sure.", "ωB97M-V": 0.53, "PBE0-D3(BJ)": 0.35, "r²SCAN-D4": 0.36, "B2GP-PLYP-D3(BJ)": 0.41, "CCSD(T)": 0.57}, {"member": "Mo(O)H", "note": "The triplet of Mo(O)H⁻ lies too close to its quintet to be sure of its spin.", "ωB97M-V": 1.19, "PBE0-D3(BJ)": 1.21, "r²SCAN-D4": 1.28, "B2GP-PLYP-D3(BJ)": 1.08, "CCSD(T)": 1.19}, {"member": "MoO2H", "ωB97M-V": 2.33, "PBE0-D3(BJ)": 2.25, "r²SCAN-D4": 2.13, "B2GP-PLYP-D3(BJ)": 2.03, "CCSD(T)": 2.21}], "agreement": {"margin": 0.05, "all methods": {"on_each_member's_sign": {"agree": 3, "disagree": 0}, "on_each_pair's_order": {"agree": 3, "disagree": 0}}, "PBE0-D3(BJ) against ωB97M-V": {"on_each_member's_sign": {"agree": 3, "disagree": 0}, "on_each_pair's_order": {"agree": 3, "disagree": 0}, "mean_difference": -0.08, "mean_absolute_difference_as_percent_of_the_mean_size": 6.9, "mean_absolute_difference_in_changes_between_members_as_percent_of_their_mean_size": 11.1}, "r²SCAN-D4 against ωB97M-V": {"on_each_member's_sign": {"agree": 3, "disagree": 0}, "on_each_pair's_order": {"agree": 3, "disagree": 0}, "mean_difference": -0.0933, "mean_absolute_difference_as_percent_of_the_mean_size": 11.4, "mean_absolute_difference_in_changes_between_members_as_percent_of_their_mean_size": 16.1}, "B2GP-PLYP-D3(BJ) against ωB97M-V": {"on_each_member's_sign": {"agree": 3, "disagree": 0}, "on_each_pair's_order": {"agree": 3, "disagree": 0}, "mean_difference": -0.177, "mean_absolute_difference_as_percent_of_the_mean_size": 13.1, "mean_absolute_difference_in_changes_between_members_as_percent_of_their_mean_size": 10.6}, "CCSD(T) against ωB97M-V": {"on_each_member's_sign": {"agree": 3, "disagree": 0}, "on_each_pair's_order": {"agree": 3, "disagree": 0}, "mean_difference": -0.0267, "mean_absolute_difference_as_percent_of_the_mean_size": 4.0, "mean_absolute_difference_in_changes_between_members_as_percent_of_their_mean_size": 8.9}}}, {"quantity": "the peak of the total cross section for ionisation by electrons, in Å²", "methods_and_checks": ["The binary-encounter-Bethe (BEB) model, on PySCF's Hartree–Fock orbitals with its threshold moved to DFT's ionisation energy, or on G₀W₀'s levels from ωB97X-D3(BJ). Both have core potentials beyond Ne. On 1 measured peak cross section of a transition metal's compound, BEB on Hartree–Fock's levels is off by 0.30 Å² (2.0%), but that is too few to judge."], "members": [{"member": "MoH", "BEB on Hartree–Fock's levels": 6.71, "BEB on G₀W₀'s levels": 7.72}, {"member": "Mo(O)H", "BEB on Hartree–Fock's levels": 6.56, "BEB on G₀W₀'s levels": 7.6}, {"member": "MoO2H", "BEB on Hartree–Fock's levels": 7.13, "BEB on G₀W₀'s levels": 8.34}], "agreement": {"BEB on G₀W₀'s levels against BEB on Hartree–Fock's levels": {"on_each_member's_sign": {"agree": 3, "disagree": 0}, "on_each_pair's_order": {"agree": 3, "disagree": 0}, "mean_difference": 1.09, "mean_absolute_difference_as_percent_of_the_mean_size": 16.0, "mean_absolute_difference_in_changes_between_members_as_percent_of_their_mean_size": 35.1}}}, {"quantity": "the mean static electronic polarisability, in Å³", "methods_and_checks": ["ωB97M-V without its VV10 term, in PySCF, with all electrons in x2c-TZVPPall and diffuse functions. The polarisability is the electronic part alone, from the dipole in small static fields. The check that follows covers only the members that are marked as within it. On 16 measured polarisabilities (of hydrides, halides, three metallocenes and OsO4), ωB97M-V is off by a mean of 0.31 Å³ (3.6%), which passes the limit of 6% that was set beforehand, as do its trends."], "members": [{"member": "MoH", "ωB97M-V": 10.1}, {"member": "Mo(O)H", "ωB97M-V": 8.62}, {"member": "MoO2H", "ωB97M-V": 7.05}]}]}